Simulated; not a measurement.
{"formula": "Ba5SnTe6", "space_group": "C2/m", "property": "point defect", "of": {"defect": "Dy on Sn's site"}, "method": {"name": "HSE06 supercell at one k-point, with the atoms held where r²SCAN+rVV10 left them after a search in PBEsol, and corrected for its size, with the 4f electrons of Dy held in the core, as many as Dy³⁺ has", "program": "VASP 6.6.1, with our DFT code for the band gap and the permittivities, and pydefect 0.10.1 for the correction", "known_error": "This sort of defect wasn't checked systematically, but donors' levels deeper than 0.1 eV were 0.3 eV from measured ones on average, and anion vacancies' 0.5 eV; any level at which the 4f shell of Dy gains or loses an electron is missing, and so is any charge that needs one."}, "notes": ["Charges from +1 to −3 were calculated, in a supercell of 48 atoms whose images lie 12.9 Å apart. There, at one mean-value k-point, away from Γ, VASP relaxed 20 defect structures with PBEsol, and then, with r²SCAN+rVV10, the best at each charge that the defect held. A relaxation stops, often at its first step in the second functional, once it is predicted to gain under 4 meV more in the first or 8 meV in the second, and that gain is counted. One that runs out of steps may have up to 50 meV left. The size correction (after Kumagai and Oba) uses a static permittivity of 24 to 33 by axis.", "Only the nearest neighbours are listed, so longer bonds may be left out.", "A shallow level's depth isn't the hybrid's own, since the model takes its mass and permittivity from the study in r²SCAN.", "The remaining notes are on the crystal's structure and ground state.", "The gap in r²SCAN+rVV10 is typically 20 to 30% too narrow, by our tests.", "With spin–orbit coupling a gap in r²SCAN+rVV10 is usually too narrow, so it needn't be nearer the real one than the gap without."], "caution": "Some of these results are doubtful; see the notes after them.", "values": {"host_band_gap_eV": 2.3, "stable_charges": [1, 0], "transition_levels": [{"charges": "+1/0", "above_valence_band_eV": 2.3, "below_conduction_band_eV": 0.0, "kind": "shallow donor"}]}, "structure": {"cell": {"a": 8.472, "b": 14.67, "c": 8.472, "beta": 109.51}, "sites": [["Ba", "2a", 0, 0, 0], ["Ba", "4g", 0, 0.3315, 0], ["Ba", "4h", 0, 0.1661, 0.5], ["Sn", "2d", 0, 0.5, 0.5], ["Te", "4i", 0.2618, 0, 0.7429], ["Te", "8j", 0.2403, 0.34, 0.7414]], "relaxed_in": "r²SCAN+rVV10", "starting_structure": "a calculated one from the Alexandria database"}, "ground_state": {"method": "r²SCAN+rVV10", "program": "our DFT code", "energy_above_hull_meV_per_atom": 37, "magnetic_order": "none"}, "notes_on_the_results": {"notes": ["VASP then ran HSE06 on three of the defect's structures and on the perfect cell, with the atoms held. Those are the states that were stable in r²SCAN or might become so, and the hybrid hasn't tested any other charge. The valence-band top is the perfect cell's highest level, moved by r²SCAN's step from its k-point to the true top, and the gap of 2.3 eV is HSE06's by our DFT code. These values leave out spin–orbit coupling, which narrows the ground state's gap by 0.13 eV.", "As the Fermi level rises through the gap, the defect's charge goes from +1 to 0. (+1/0) is shallow: no deeper state of its electron was found, and a hydrogen-like model with a calculated band mass of 0.4 free-electron masses binds it by under 0.01 eV. No negative state was found to be stable in the gap (though the crossing (+1/−1) lies only 0.08 eV inside the conduction band).", "Counting from the valence-band top, the study from r²SCAN+rVV10's energies, in the same gap, has (+1/0) shallow, under 0.01 eV from the conduction-band bottom by a hydrogen-like model.", "At a charge of +1, it has 6 Te at 3.17 Å, where Sn had 6 Te at 3.33 Å.", "The 4f electrons of Dy are held in the core, so any band edge, level or trapping that they would bring is left out. At a charge of −1 the extra electrons spread widely from each of the search's usual starting structures that settled in PBEsol, whose conduction band lies too low. So four distorted starting structures were relaxed again at a k-point where that band lies 0.37 eV higher. None gave a settled structure with those electrons localised in the gap. A DX centre isn't ruled out."]}, "run_times": {"this_property": ["Our DFT code, r²SCAN single point, 2 runs (12 atoms): 12 s (3×3×3 k-mesh) and 26 s (84 k-points) on 4 vCPUs (AMD EPYC).", "Our DFT code, r²SCAN single point with band energies, 2 runs (12 atoms, 3×3×3 k-mesh): 12 s (bands at 37 k-points) and 16 s (bands at 52 k-points) on 16 vCPUs (AMD EPYC).", "Our DFT code, r²SCAN single point with band energies (12 atoms, 3×3×3 k-mesh, bands at 10 k-points): 16 s on 4 vCPUs (AMD EPYC).", "Our DFT code, HSE06 single point with band energies, 2 runs (12 atoms, 3×3×3 k-mesh): 2.9 min (bands at 1 k-point) and 3.9 min (bands at 4 k-points) on 16 vCPUs (AMD EPYC).", "Our DFT code, r²SCAN single point with band energies (12 atoms, 36 k-points, bands at 4 k-points): 23 s on 4 vCPUs (AMD EPYC).", "Our DFT code, r²SCAN DFPT Γ-point phonons, permittivity and Born charges with their ground state (12 atoms, 32 k-points, further k-points of its own for the field's response): 67 s on 16 vCPUs (AMD EPYC).", "Our DFT code, r²SCAN DFPT Γ-point phonons with their ground state (12 atoms, 5×5×5 k-mesh): 1.8 min on 16 vCPUs (AMD EPYC).", "pydefect, finite-size charge corrections, 26 runs: 2 to 3 s each on 4 vCPUs, summing to 60 s.", "Its runs, timed or not, include those on the perfect crystal, and the semilocal search for the defect's structures."]}}